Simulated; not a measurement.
{"formula": "MnAgZn3", "space_group": "Cmcm", "property": "orbital make-up of the electronic states", "method": {"name": "r²SCAN, with Löwdin's projections of the states", "program": "our DFT code", "known_error": "In our tests on 61 crystals, our DFT code and VASP agreed within 0.05 eV on a centre and 1 point on a share nine times in ten, but another choice of orbitals often changes a share by 10 to 60% of itself, and typically moves a centre by 0.1 eV, or by 0.3 for an early metal's d and 0.7 for a metal's p."}, "notes": ["Our DFT code projects the states on free atoms' orbitals, made orthogonal by Löwdin's method, and our own script averages over energy, so counts and shares are approximate.", "A shell's centre is the mean energy of the middle 80% of its filled states, over all its element's atoms, and its marks are the means around their 10% and 90% points. Its count includes its share of the bonds, so a formally empty shell has one too.", "In our tests against measurement (in arXiv:1505.05245 and arXiv:2007.11150), r²SCAN put the d states of Zn and Cd 1.6 to 3.2 eV too high.", "Energies are from the Fermi level, and states are counted down to −12 eV, or −17 for Zn 3d. A shell may have gaps between its marks, so its centre is a mean and needn't be a level. Weight in a distant band can pull a mark far out, and the centre too.", "Densities of states are of both spins, and are converged to about 5%, except beside narrow peaks and in dips. Those at the Fermi level are averaged over about 0.1 eV, so beside a steep edge they take in its tail.", "The remaining notes are on the crystal's structure and ground state.", "r²SCAN can give a metal moments that are too large, or that the real one lacks, and can choose the wrong order."], "caution": "Some of these results are doubtful; see the notes after them.", "structure": {"cell": {"a": 2.801, "b": 24.95, "c": 4.252}, "sites": [["Mn", "4c", 0, 0.0742, 0.25], ["Ag", "4c", 0, 0.7818, 0.25], ["Zn", "4c", 0, 0.3788, 0.25], ["Zn", "4c", 0, 0.4763, 0.25], ["Zn", "4c", 0, 0.6738, 0.25]], "relaxed_in": "r²SCAN", "starting_structure": "a calculated one from the Alexandria database"}, "values": {"filled_shells": {"Mn 3d": {"electrons_per_atom": 5.7, "centre_eV": -3.16, "lower_mark_eV": -4.6, "upper_mark_eV": -1.3}, "Ag 4d": {"electrons_per_atom": 9.9, "centre_eV": -5.27, "lower_mark_eV": -6.7, "upper_mark_eV": -4.1}, "Zn 3d": {"electrons_per_atom": 10.0, "centre_eV": -7.79, "lower_mark_eV": -8.3, "upper_mark_eV": -7.1}}, "states_at_the_fermi_level_per_eV_per_atom": 0.23, "mean_states_per_eV_per_atom_in_ranges_from_the_fermi_level": {"−1.5 to 0 eV": 0.33, "−0.3 to 0 eV": 0.24, "0 to 0.3 eV": 0.28, "0 to 1.5 eV": 0.39}, "shares_at_the_fermi_level_percent": {"Mn 3d": 35, "Ag 4d": 2, "Zn 3d": 1, "the rest": 62}, "states_at_the_fermi_level_per_eV_per_atom_of_its_element": {"Mn 3d": 0.41, "Ag 4d": 0.026, "Zn 3d": 0.005}}, "ground_state": {"method": "r²SCAN", "program": "our DFT code", "energy_above_hull_meV_per_atom": 7, "magnetic_order": "antiferromagnetic"}, "notes_on_the_results": {"notes": ["Within 1.5 eV of the Fermi level the density of states, per eV and atom and averaged over about 0.1 eV, is highest (0.61) at +1.35 eV. Within 1.5 eV of the Fermi level it is lowest (0.23) at −0.05 eV.", "The rest of the states lies in shells that aren't named, such as most elements' outer s, or in no orbital, as between the atoms. At the Fermi level it is so large that the named shells are a poor description. Most metals' empty p shells aren't projected on, so their neighbours' counts and shares take in part of that weight."]}, "run_times": {"this_property": ["Our DFT code, r²SCAN single point with density of states (20 atoms, 312 k-points, 1,104-point k-mesh for the density of states, spin-polarised): 1.9 min on 16 vCPUs (AMD EPYC)."]}}